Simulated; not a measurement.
{"series": "Ions by the loss of NHMe2 from MCl4(NHMe2), in the gas", "what_changes": "the central atom, M", "about": "These values are gathered from the members' own records, and the series may have further members that aren't given here. A pair of members is compared in the methods that have both. The methods disagree on it if two put it in opposite orders, each by more than any stated margin, and it's otherwise too close to tell if one is within that margin. Signs are counted likewise. A percentage is null where the mean size is within the margin. Agreement between methods doesn't show that they're right.", "quantities": [{"quantity": "the threshold at 0 K of dissociative ionisation, in eV", "methods_and_checks": ["A threshold is the least energy that an electron has to bring for the parts at rest, with no barrier or resonance calculated, and a negative one means that the step gives out energy. Single points in PySCF, in a triple-zeta basis with diffuse functions (quadruple zeta for CCSD(T)), on ωB97X-D3(BJ) structures, with a shared spin–orbit shift and, unless the value is vertical, zero-point energy. A member may never have been made. Each ion has the lowest form that any start reached. Other isomers weren't searched for, and may lie lower. The check that follows covers only the members that are marked as within it. On 16 measured thresholds of dissociative ionisation (of halomethanes, three hydrides and three carbonyls), ωB97M-V is off by a mean of 0.25 eV (2.1%), which passes the limit of 3% that was set beforehand, as do its trends."], "members": [{"member": "e⁻ + ZrCl4(NHMe2) → ZrCl4⁺ + HNMe2 + 2 e⁻", "ωB97M-V": 12.41, "PBE0-D3(BJ)": 12.18, "r²SCAN-D4": 12.11, "B2GP-PLYP-D3(BJ)": 12.46}, {"member": "e⁻ + HfCl4(NHMe2) → HfCl4⁺ + HNMe2 + 2 e⁻", "ωB97M-V": 12.57, "PBE0-D3(BJ)": 12.33, "r²SCAN-D4": 12.27, "B2GP-PLYP-D3(BJ)": 12.63}, {"member": "e⁻ + SiCl4(NHMe2) → SiCl4⁺ + HNMe2 + 2 e⁻", "ωB97M-V": 11.56, "PBE0-D3(BJ)": 11.39, "r²SCAN-D4": 11.28, "B2GP-PLYP-D3(BJ)": 11.55, "CCSD(T)": 11.72}, {"member": "e⁻ + GeCl4(NHMe2) → GeCl4⁺ + HNMe2 + 2 e⁻", "ωB97M-V": 11.67, "PBE0-D3(BJ)": 11.49, "r²SCAN-D4": 11.43, "B2GP-PLYP-D3(BJ)": 11.69}, {"member": "e⁻ + SnCl4(NHMe2) → SnCl4⁺ + HNMe2 + 2 e⁻", "ωB97M-V": 12.11, "PBE0-D3(BJ)": 11.9, "r²SCAN-D4": 11.87, "B2GP-PLYP-D3(BJ)": 12.13}], "agreement": {"margin": 0.05, "all methods": {"on_each_member's_sign": {"agree": 5, "disagree": 0}, "on_each_pair's_order": {"agree": 10, "disagree": 0}}, "PBE0-D3(BJ) against ωB97M-V": {"on_each_member's_sign": {"agree": 5, "disagree": 0}, "on_each_pair's_order": {"agree": 10, "disagree": 0}, "mean_difference": -0.206, "mean_absolute_difference_as_percent_of_the_mean_size": 1.7, "mean_absolute_difference_in_changes_between_members_as_percent_of_their_mean_size": 6.9}, "r²SCAN-D4 against ωB97M-V": {"on_each_member's_sign": {"agree": 5, "disagree": 0}, "on_each_pair's_order": {"agree": 10, "disagree": 0}, "mean_difference": -0.272, "mean_absolute_difference_as_percent_of_the_mean_size": 2.3, "mean_absolute_difference_in_changes_between_members_as_percent_of_their_mean_size": 6.5}, "B2GP-PLYP-D3(BJ) against ωB97M-V": {"on_each_member's_sign": {"agree": 5, "disagree": 0}, "on_each_pair's_order": {"agree": 10, "disagree": 0}, "mean_difference": 0.028, "mean_absolute_difference_as_percent_of_the_mean_size": 0.3, "mean_absolute_difference_in_changes_between_members_as_percent_of_their_mean_size": 6.2}}}, {"quantity": "the threshold at 0 K of dissociative attachment, with the electron on what remains, in eV", "methods_and_checks": ["A threshold is the least energy that an electron has to bring for the parts at rest, with no barrier or resonance calculated, and a negative one means that the step gives out energy. Single points in PySCF, in a triple-zeta basis with diffuse functions (quadruple zeta for CCSD(T)), on ωB97X-D3(BJ) structures, with a shared spin–orbit shift and, unless the value is vertical, zero-point energy. A member may never have been made. Each ion has the lowest form that any start reached. Other isomers weren't searched for, and may lie lower. Thresholds of attachment aren't checked against measurements."], "members": [{"member": "e⁻ + ZrCl4(NHMe2) → ZrCl4⁻ + HNMe2", "ωB97M-V": -0.58, "PBE0-D3(BJ)": -0.52, "r²SCAN-D4": -0.48, "B2GP-PLYP-D3(BJ)": -0.36}, {"member": "e⁻ + HfCl4(NHMe2) → HfCl4⁻ + HNMe2", "ωB97M-V": -0.02, "PBE0-D3(BJ)": -0.03, "r²SCAN-D4": -0.05, "B2GP-PLYP-D3(BJ)": 0.14}, {"member": "e⁻ + SiCl4(NHMe2) → SiCl4⁻ + HNMe2", "ωB97M-V": -0.48, "PBE0-D3(BJ)": -0.59, "r²SCAN-D4": -0.69, "B2GP-PLYP-D3(BJ)": -0.46, "CCSD(T)": -0.37}, {"member": "e⁻ + GeCl4(NHMe2) → GeCl4⁻ + HNMe2", "ωB97M-V": -1.59, "PBE0-D3(BJ)": -1.63, "r²SCAN-D4": -1.72, "B2GP-PLYP-D3(BJ)": -1.49}, {"member": "e⁻ + SnCl4(NHMe2) → SnCl4⁻ + HNMe2", "ωB97M-V": -1.59, "PBE0-D3(BJ)": -1.66, "r²SCAN-D4": -1.72, "B2GP-PLYP-D3(BJ)": -1.57}], "agreement": {"margin": 0.05, "all methods": {"on_each_member's_sign": {"agree": 4, "disagree": 0, "too_close_to_tell": 1}, "on_each_pair's_order": {"agree": 8, "disagree": 1, "too_close_to_tell": 1}}, "PBE0-D3(BJ) against ωB97M-V": {"on_each_member's_sign": {"agree": 4, "disagree": 0, "too_close_to_tell": 1}, "on_each_pair's_order": {"agree": 8, "disagree": 1, "too_close_to_tell": 1}, "mean_difference": -0.034, "mean_absolute_difference_as_percent_of_the_mean_size": 6.8, "mean_absolute_difference_in_changes_between_members_as_percent_of_their_mean_size": 9.4}, "r²SCAN-D4 against ωB97M-V": {"on_each_member's_sign": {"agree": 4, "disagree": 0, "too_close_to_tell": 1}, "on_each_pair's_order": {"agree": 8, "disagree": 1, "too_close_to_tell": 1}, "mean_difference": -0.08, "mean_absolute_difference_as_percent_of_the_mean_size": 14.1, "mean_absolute_difference_in_changes_between_members_as_percent_of_their_mean_size": 16.9}, "B2GP-PLYP-D3(BJ) against ωB97M-V": {"on_each_member's_sign": {"agree": 4, "disagree": 0, "too_close_to_tell": 1}, "on_each_pair's_order": {"agree": 8, "disagree": 1, "too_close_to_tell": 1}, "mean_difference": 0.104, "mean_absolute_difference_as_percent_of_the_mean_size": 12.2, "mean_absolute_difference_in_changes_between_members_as_percent_of_their_mean_size": 12.7}}}]}